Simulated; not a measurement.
{"step": "SiBr4* → SiBr3* + Br*", "face": "Mo₃Si(110)", "about": "Part of a network of reactions for the thermal atomic layer deposition of Mo3Si on itself. The slab was cut from the crystal at rev-vdW-DF2's lattice (a = 4.891 Å), and is 6.7 Å thick, with its lowest 44% of atoms held and Si outermost. In rev-vdW-DF2 it had the lowest surface energy of 15 endings of 5 low-index faces that aren't polar, each in its smallest cell, at chemical potentials midway between those of the film's equilibria with its two neighbouring solids. In rev-vdW-DF2's tests of this slab with Cl, CO and an adatom, a finer k-mesh than the energies' moved an energy of adsorption by up to 0.008 eV (0.5%), a wider cell (where the site was the same) by 0.005 eV (0.3%), and more held layers by 0.05 eV (3.1%), where the percentages are of those energies' mean size.", "method": "Plane-wave PAW DFT in our DFT code. rev-vdW-DF2 made the structures and vibrations, from starts that learned potentials proposed, and r²SCAN+rVV10, optB88-vdW and RPBE are single points on those structures. optB88-vdW is close kin to rev-vdW-DF2, so their agreement shows little, and RPBE has no dispersion, so it binds large fragments too weakly. A star marks what is adsorbed. Each fragment is alone in its cell on a clean face, where a film that grows is crowded and rough. Energies are electronic, with no zero-point energy unless they say so. The slab is Mo48Si24, with its lowest 32 atoms held, in a cell of 1.35 nm² by 25 Å, with a dipole correction. Its k-mesh is 2×2 shifted for structures and 3×3 shifted for energies, which are extrapolated from a Gaussian smearing of 0.2 eV. Each energy had a search for lower electronic states. rev-vdW-DF2's also tested for a magnet, and the other methods have spin only where it found one. Wavenumbers are with the slab held still, so by the reduced mass the stretch of a bond to one of its atoms is too low, by up to about half where that atom is much the lighter. Reactants and products are each at their lowest found, and apart, from runs that aren't among those timed here. For a metal complex that any cycle doses, a whole silane, H2, O2, O3 and N2O, that is only among the forms in which it lands from the gas. Free molecules and solids were relaxed in rev-vdW-DF2 too, in cells and meshes of their own, and each method has one cutoff for them and the slab. Atoms count as bonded within 1.22 times the sum of their covalent radii plus 0.1 Å, and hollows of different stacking aren't told apart.", "search": "The learned potential PET-MAD began 18 scans and 40 guesses with the bonds half made, and refined the lowest, which it also tried at 24 other places. Another learned potential climbed from 32 copies of the lowest tops. DFT tried 3 of the lowest paths, and a lower one may exist. Moves between sites and conformers are taken to be faster than the step. One calculator jumped between all these structures, which is the likely cause of any warning on its trajectory's energy.", "known_errors": ["Against 15 barriers of small molecules on Ru, Rh, Ir and NiAl, derived from measurements (three are those of functionals that match molecular beams, one of them RPBE), the mean absolute error was 0.41 eV (46% of the mean size) in rev-vdW-DF2, 0.50 (55%) in r²SCAN+rVV10, 0.35 (39%) in optB88-vdW and 0.16 (18%) in RPBE. On average rev-vdW-DF2 put the 7 from the gas 0.56 eV (77%) too low, the 5 splittings on the surface 0.29 eV (31%) too low and the 3 recombinations 0.28 eV (22%) too high. In rev-vdW-DF2, 29 differences between them of over 0.2 eV (0.87 on average) were 58% off, and 86% had the right sign. So rev-vdW-DF2 missed our pass mark (0.2 eV and 25%, with differences under 50% off and 85% right in sign). RPBE met it. Trends between faces are barely tested. No measured case had a halogen, a precursor or a large ligand, or was on Mo or a silicide.", "A random 162 steps were searched again on PET-MAD alone, about three times as hard and from another seed. In rev-vdW-DF2 its top was over 0.1 eV lower (about 14% of a typical barrier) in 24, and that much higher in 11. Only 10 of the lower ones were converged saddles that lead to the products, and those were at most 0.5 eV lower.", "As a test of the program alone, VASP made r²SCAN+rVV10 single points on the same structures for 1099 steps of smaller fragments without spin. Its barriers differed from our DFT code's by a mean 0.004 eV (0.6% of their mean size), and by at most 0.03."], "outcome": "The top is a saddle that was converged on DFT's forces, with a negative curvature along its mode. DFT relaxations from its two sides gave the structures before and after it. Those could stop at 0.05 eV/Å, so either may be a shelf and no true minimum. It's the highest point of a path of several stages, not all of which DFT followed. The reactants are still whole on both sides of this saddle, so it only changes how they're bound. A further search went on from there towards the products, and its top lies 1.13 eV lower in rev-vdW-DF2.", "top_above_the_reactants_eV": {"rev-vdW-DF2": 0.09, "r²SCAN+rVV10": 0.2, "optB88-vdW": 0.1, "RPBE": 0.2, "range": "0.11 eV, 75% of their mean size (0.11 eV without RPBE)"}, "top_above_the_free_molecule_eV": {"rev-vdW-DF2": -0.57, "r²SCAN+rVV10": -0.47, "optB88-vdW": -0.62, "RPBE": 0.62, "range": "1.24 eV, 218% of their mean size (0.15 eV without RPBE)", "signs": "differ, but only by RPBE's"}, "reaction_energy_eV": {"rev-vdW-DF2": -1.62, "r²SCAN+rVV10": -1.47, "optB88-vdW": -1.57, "RPBE": -1.33, "range": "0.29 eV, 19% of their mean size (0.15 eV without RPBE)", "signs": "agree"}, "rates": {"about": "By transition-state theory, at kT/h over the highest in free energy of the top and the two sides, with no tunnelling, diffusion or count of equivalent paths. Where two fragments meet, a constant is per site, and is to be multiplied by both coverages. The adsorbate's atoms vibrate harmonically on a rigid slab, with imaginary modes and those under 50 cm⁻¹ raised to that, which understates the entropy of what is loosely bound.", "°C": [200, 300, 400], "forward": {"rev-vdW-DF2_zero_point_change_to_the_top_eV": -0.02, "rev-vdW-DF2_prefactor_over_the_top_at_300_°C_per_s": "3.0e+12", "log10_rate_constant_per_s": {"rev-vdW-DF2": [11.7, 11.9, 12.0], "r²SCAN+rVV10": [10.5, 10.9, 11.1], "optB88-vdW": [11.5, 11.7, 11.9], "RPBE": [10.5, 10.9, 11.1], "range": [1.2, 1.0, 0.9], "range_without_RPBE": [1.2, 1.0, 0.9]}}, "backward": {"rev-vdW-DF2_zero_point_change_to_the_top_eV": 0.0, "rev-vdW-DF2_prefactor_over_the_top_at_300_°C_per_s": "2.1e+12", "log10_rate_constant_per_s": {"rev-vdW-DF2": [-5.8, -2.7, -0.5], "r²SCAN+rVV10": [-5.6, -2.4, -0.2], "optB88-vdW": [-5.5, -2.4, -0.2], "RPBE": [-4.0, -1.2, 0.8], "range": [1.8, 1.5, 1.3], "range_without_RPBE": [0.3, 0.3, 0.3]}}, "from_the_gas": {"about": "Of an ideal gas that is trapped at every collision, and then either leaves or takes this step, on 15 sites a nm².", "collisions_per_site_and_s_at_10_Pa": [4300.0, 3900.0, 3600.0], "log10_chance_per_collision": {"rev-vdW-DF2": [0.0, -0.1, -0.2], "r²SCAN+rVV10": [-0.1, -0.4, -0.7], "optB88-vdW": [0.0, 0.0, -0.1], "RPBE": [-11.1, -9.7, -8.8], "range": [11.1, 9.7, 8.7], "range_without_RPBE": [0.1, 0.4, 0.6]}}}, "in_rev-vdW-DF2": {"apart": {"SiBr4*": "Br to 1 Mo (×2)", "Br*": "Br to 1 Mo and 1 Si", "SiBr3*": "Si to 1 Mo and 1 Si; Br to 1 Mo (×2)"}, "along_the_path": {"before": {"eV_against_the_top_on_the_structures_mesh": -0.08, "parting_Si2–Br4_Å": 2.27, "bonded": "Br to 1 Mo (×2)"}, "top": {"eV_against_the_top_on_the_structures_mesh": 0.0, "parting_Si2–Br4_Å": 2.37, "bonded": "Br to 1 Mo (×2)"}, "after": {"eV_against_the_top_on_the_structures_mesh": -1.36, "parting_Si2–Br4_Å": 2.55, "bonded": "Si to 1 Si; Br to 1 Mo (×3)"}}, "at_the_top": {"bonds_to_the_slab_Å": {"Br3–Mo(s)": [2.87], "Br4–Mo(s)": [2.73]}, "own_bonds_Å": {"Br1–Si2": 2.24, "Si2–Br3": 2.31, "Si2–Br4": 2.37, "Si2–Br5": 2.25}, "bader_charge_e": -0.24, "bader_charges_e": {"Br1": -0.61, "Si2": 2.01, "Br3": -0.56, "Br4": -0.49, "Br5": -0.59}, "work_function_eV": {"clean": 4.7, "with_it": 4.67}, "d_band_centre_of_the_bonded_atoms_when_clean_eV": -0.28, "largest_move_of_a_slab_atom_Å": 0.1, "wavenumbers_cm-1": "60i 21 28 35 51 59 71 82 103 114 129 143 353 387 410", "structure_Å": "Br1 0.00 0.00 5.22; Si2 0.68 -0.03 3.08; Br3 -0.08 -2.09 2.36; Br4 -0.66 1.71 2.17; Br5 2.93 0.07 3.21; Mo(s) 0.10 -1.80 -0.49; Mo(s) -0.74 1.25 -0.51"}}, "notes": ["SiBr4* is taken as it lands from the gas, with no full bond from its Si to the slab. A form with one may be much lower, and may be the one in which it lands on another face.", "In RPBE the reactant lies above the free molecule at this structure, so that method's rates here mean little."], "run_times": ["a search for a fragment's poses with the learned potential PET-MAD (77 atoms): 444 s on 16 vCPUs (AMD EPYC).", "a search for a step's saddles with the learned potential PET-MAD, 2 runs (77 atoms): 662 to 1,486 s each on 16 vCPUs (AMD EPYC).", "rev-vdW-DF2 search for a saddle and its ends in our DFT code, with the learned potential PET-MAD choosing the steps, 3 runs (77 atoms): 733 to 841 s each on 16 vCPUs (AMD EPYC).", "rev-vdW-DF2 relaxation of a slab in our DFT code (72 atoms): 31 s on 16 vCPUs (AMD EPYC).", "rev-vdW-DF2 single point on a slab in our DFT code, with a search for lower electronic states, 3 runs (72 to 77 atoms): 15 to 374 s each on 16 vCPUs (AMD EPYC).", "r²SCAN+rVV10 single point on a slab in our DFT code, with a search for lower electronic states, 2 runs (72 to 77 atoms): 108 to 196 s each on 16 vCPUs (AMD EPYC).", "optB88-vdW single point on a slab in our DFT code, with a search for lower electronic states, 2 runs (72 to 77 atoms): 43 to 72 s each on 16 vCPUs (AMD EPYC).", "RPBE single point on a slab in our DFT code, with a search for lower electronic states, 2 runs (72 to 77 atoms): 35 to 46 s each on 16 vCPUs (AMD EPYC).", "searches for saddles and their ends with a learned potential, and not DFT (77 atoms): 28 s on one shared H100.", "rev-vdW-DF2 force constants of an adsorbate by finite differences in our DFT code (77 atoms): 612 s on 16 vCPUs (AMD EPYC)."]}